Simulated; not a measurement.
{"formula": "Fr2TlScF6", "space_group": "Fm-3m", "property": "refractive index and optical absorption", "method": {"name": "r²SCAN by independent particles, moved to HSE06's gap, without excitons, local fields, phonons or spin–orbit coupling", "program": "dft", "known_error": "In our tests on 54 crystals with direct gaps over 1.2 eV, it missed the refractive index measured below the gap by 3% on average, while Abbe numbers were about a quarter too high, and absorption near the edge was often only half the measured."}, "notes": ["The onsets share the error of HSE06's gap. In our tests on ten halides of Tl or Pb, HSE06 without spin–orbit coupling missed the measured gap by 0.3 eV on average, either way.", "In our tests on five halides of Tl or Pb, HSE06's gap with the coupling was 0.4 to 1.0 eV narrower than the measured one.", "The remaining notes are on the crystal's structure and ground state.", "Nearly all the compounds of Fr from which the hull is built are copies of like elements' compounds, so a missing competing phase is likelier than usual.", "The gap of a halide in r²SCAN is typically 25 to 35% too narrow, by our tests.", "With spin–orbit coupling a gap in r²SCAN is usually too narrow, so it needn't be nearer the real one than the gap without."], "caution": "Some of these results are doubtful; see the notes after them.", "structure": {"cell": {"a": 9.441}, "sites": [["Fr", "8c", 0.25, 0.25, 0.25], ["Tl", "4a", 0, 0, 0], ["Sc", "4b", 0.5, 0.5, 0.5], ["F", "24e", 0.2858, 0, 0]], "relaxed_in": "r²SCAN", "starting_structure": "a guess, made by putting other elements into another crystal's structure, with its cell estimated from like compounds, by learned potentials and a fit to DFT's volumes"}, "values": {"refractive_index_at_long_wavelengths": 1.65, "electronic_permittivity": 2.72, "refractive_index_at_589_nm": 1.67, "abbe_number": 47, "onset_of_direct_absorption_at_1_per_μm_eV": 6.56, "onset_above_band_gap_eV": 0.3, "onset_of_direct_absorption_at_10_per_μm_eV": 6.56, "direct_absorption_at_589_nm_per_μm": 0, "efficiency_of_an_ideal_solar_cell_0.5_μm_thick_by_direct_absorption_percent": 0.0}, "ground_state": {"method": "r²SCAN", "program": "dft", "energy_above_hull_meV_per_atom": 0, "magnetic_order": "none"}, "notes_on_the_results": {"notes": ["Every transition is moved up by 0.69 eV, which makes the least direct gap 6.56 eV, as in HSE06. The band gap in HSE06 is 6.26 eV, and without phonons nothing is absorbed between the two.", "The transition across r²SCAN's least direct gap, at L, is allowed: its Kane energy 2|p|²/m is 1.46 eV, as a mean over polarisations. Another strong transition lies only 0.14 eV higher, and isn't counted.", "Up to 14 eV, the mean ε₂, smoothed by 0.1 eV, has 7 peaks, of which the lowest in energy and the most prominent are 2.9 at 7.0 eV, 2.9 at 7.4 eV, 3.8 at 9.0 eV and 3.7 at 11.5 eV.", "Spin–orbit coupling, which is left out, narrows the least direct gap by 0.44 eV, and may move the onsets by as much."]}, "run_times": {"this_property": ["HSE06 single point with band energies (10 atoms, 3×3×3 k-mesh, bands at 5 k-points): 18 s on 16 vCPUs (Intel Xeon).", "r²SCAN single point with independent-particle optics, 2 runs (10 atoms, 5×5×5 k-mesh): 12 s (1 k-point for the optics, 32 empty bands) and 58 s (49 empty bands, k·p interpolation between the k-points) on 4 vCPUs (Intel Xeon).", "Together these used 9.5 vCPU-minutes."]}}